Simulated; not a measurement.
{"formula": "CaMo2O4", "space_group": "Pmmn", "property": "lattice thermal conductivity", "of": {"temperature_K": 300}, "method": {"name": "the phonons' Boltzmann equation with three-phonon, four-phonon and isotope scattering but none by spins, and wave-like tunnelling between branches, on forces from r²SCAN+U", "program": "The DFT code, phono3py 4.13 and FourPhonon 1.3, with our own scripts for the force constants", "known_error": "In our test of r²SCAN near 300 K on 44 crystals that are bonded in three dimensions, it lay typically 13% above single crystals' measured values and 50% above polycrystals', and one in ten was off by a factor of 2. None of those was a metal or a magnet, or held hydrogen."}, "notes": ["The crystal is taken as perfectly ordered, and any mixing of its elements on one kind of site, as in a solid solution, would usually lower the conductivity, and greatly if their masses differ widely.", "The conductivity is a mean over directions, for the perfect lattice as it is at 0 K, whether or not that survives to this temperature.", "The force constants were fitted to the forces in 50 randomly displaced supercells, with Born charges found by perturbation theory with PBEsol+U, on the crystal as relaxed in that, with a U of 4.38 eV on Mo.", "The strongest bonds set the cubic forces' share, which says little of a loosely held atom.", "The carriers' medians are weighted by the heat that each mode carries, and that of the free path needn't be the product of the other two. These medians follow whichever modes still carry the heat, so more scattering can raise them.", "The carriers' speed along a direction is only its part that way, and the figures that name no direction are of the mean.", "Branches are counted from the lowest at each wavevector.", "The phonons' mesh has 189 wavevectors, and a listed mode's share of the heat is that of all its equivalent wavevectors together. The modes nearest Γ also stand for the longer waves that the mesh misses, so their shares, and those of the lowest frequencies, depend on the mesh.", "Tunnelling between branches is in the conductivity, and is left out of the shares of the heat and of the medians.", "The grains' walls are taken to scatter every phonon. The values by axis within one grain have the bulk crystal's tunnelling.", "An element's sites are numbered in the order in which the structure lists them.", "The heat capacity and the diffusivity too are the vibrations' alone.", "Wavevectors q are in the reciprocal axes of the conventional cell.", "The remaining notes are on the crystal's structure and ground state.", "The gap in r²SCAN+U may be too narrow, but a U on Mo or W can also open a gap in a crystal that is really a metal.", "r²SCAN+U can choose the wrong magnetic order, or give one to a crystal that really has none."], "caution": "The crystal's structure or ground state is in some doubt; see the notes after the results.", "values": {"conductivity_W_per_m_K": 11, "conductivity_by_axis_W_per_m_K": {"a": 10, "b": 6.3, "c": 15}, "isotopically_pure_conductivity_W_per_m_K": 11, "conductivity_in_100_nm_grains_W_per_m_K": 6.7, "conductivity_by_axis_within_one_100_nm_grain_W_per_m_K": {"a": 6.7, "b": 3.7, "c": 9.8}, "frequency_below_which_heat_is_carried_in_100_nm_grains_cm-1": {"50%": 90, "90%": 191}, "percent_of_heat_by_the_lowest_three_branches_in_100_nm_grains": 42, "lattice_thermal_diffusivity_mm2_per_s": 4.4, "isochoric_heat_capacity_MJ_per_m3_K": 2.42, "heat_carriers": {"median_free_path_nm": 49, "median_speed_km_per_s": 3.2, "median_lifetime_ps": 14, "percent_of_heat_capacity_that_carries_half_the_heat": 1.4}, "heat_carriers_along_the_best_direction": {"median_speed_km_per_s": 2.8, "median_lifetime_ps": 12, "percent_of_heat_capacity_that_carries_half_the_heat": 1.2}, "heat_carriers_along_the_worst_direction": {"median_speed_km_per_s": 2.4, "median_lifetime_ps": 15, "percent_of_heat_capacity_that_carries_half_the_heat": 0.33}, "frequency_below_which_heat_is_carried_cm-1": {"50%": 74, "90%": 161}, "percent_of_heat_by_frequency_cm-1": {"0 to 50": 25, "50 to 75": 26, "75 to 100": 20, "100 to 125": 11, "125 to 150": 6, "150 to 175": 4, "175 to 200": 3, "200 to 225": 2, "over 225": 3}, "percent_of_heat_by_branch": {"1": 15, "2": 27, "3": 9, "4": 12, "5": 14, "6": 3, "7 to 84": 20}, "modes_that_carry_the_most_heat": [{"branch": 2, "at": "q = (1/7, 0, 0)", "equivalent_wavevectors": 2, "frequency_cm-1": 30, "speed_km_per_s": 3.7, "lifetime_ps": 110, "percent_of_heat": 3.0}, {"branch": 2, "at": "q = (0, 0, 1/9)", "equivalent_wavevectors": 2, "frequency_cm-1": 25, "speed_km_per_s": 3.7, "lifetime_ps": 140, "percent_of_heat": 3.0}, {"branch": 2, "at": "q = (1/7, 1/3, 1/9)", "equivalent_wavevectors": 8, "frequency_cm-1": 47, "speed_km_per_s": 3.2, "lifetime_ps": 42, "percent_of_heat": 3.0}, {"branch": 5, "at": "q = (0, 1/3, 0)", "equivalent_wavevectors": 2, "frequency_cm-1": 62, "speed_km_per_s": 6.0, "lifetime_ps": 28, "percent_of_heat": 2.7}, {"branch": 4, "at": "q = (1/7, 0, 1/9)", "equivalent_wavevectors": 4, "frequency_cm-1": 61, "speed_km_per_s": 5.8, "lifetime_ps": 23, "percent_of_heat": 2.6}, {"branch": 2, "at": "q = (0, 1/3, 1/9)", "equivalent_wavevectors": 4, "frequency_cm-1": 38, "speed_km_per_s": 3.4, "lifetime_ps": 45, "percent_of_heat": 2.1}, {"branch": 3, "at": "q = (0, 0, 1/9)", "equivalent_wavevectors": 2, "frequency_cm-1": 41, "speed_km_per_s": 6.0, "lifetime_ps": 35, "percent_of_heat": 2.0}, {"branch": 5, "at": "q = (1/7, 1/3, 1/9)", "equivalent_wavevectors": 8, "frequency_cm-1": 78, "speed_km_per_s": 5.0, "lifetime_ps": 11, "percent_of_heat": 1.9}], "heat_capacity_weighted_anharmonic_linewidth_percent_of_frequency": 1.0, "cubic_forces_at_classical_thermal_displacements_percent_of_harmonic": 16, "four_phonon_percent_of_heat_carrying_phonons_scattering": 8, "tunnelling_percent_of_conductivity": 4}, "structure": {"origin_choice": 2, "cell": {"a": 6.117, "b": 11.341, "c": 5.422}, "sites": [["Ca", "2a", 0.25, 0.25, 0.1504], ["Ca", "2b", 0.25, 0.75, 0.4701], ["Mo", "4c", 0, 0, 0], ["Mo", "4e", 0.25, 0.0117, 0.5161], ["O", "4e", 0.25, 0.1083, 0.8502], ["O", "4e", 0.25, 0.593, 0.1949], ["O", "8g", 0.0035, 0.6078, 0.6686]], "relaxed_in": "r²SCAN+U (U = 2.7 eV on Mo)", "starting_structure": "a calculated one from the Materials Project"}, "ground_state": {"method": "r²SCAN+U", "program": "dft", "energy_above_hull_meV_per_atom": 60, "magnetic_order": "antiferromagnetic"}, "notes_on_the_results": {"notes": ["The forces are those of the antiferromagnetic state that was calculated, at 0 K. Its spins or orbitals then have less symmetry than the crystal, so the fit averages the force constants over their domains, and misses the harmonic forces by 4.4%. Heat that the spins carry is left out, and so is their scattering of phonons. That scattering would lower the lattice's part, above all where the spins are disordered. In our test at 300 K, MnF₂, MnO and MnTe, and NiO and Fe₂O₃ with a U, came out at 0.7 to 1.4 times their measured conductivities, but Cr₂O₃ at 3.4 times.", "The conductivity would be 9% higher without four-phonon scattering, and 1% higher in the relaxation-time approximation.", "Our own correction for the longest sound waves, which phono3py's mesh samples poorly, gives 12% of the conductivity.", "Tunnelling isn't calculated again for the mean values without four-phonon scattering, with one isotope of each element and in grains, but is held at 0.37 W/(m K).", "By the fitted force constants, the lowest optical mode at Γ is 43 cm⁻¹, moving the atoms mostly along a, with 77% of its kinetic energy on Mo (40% on Mo1 and 37% on Mo2) and 23% on O; and the lowest mode of the waves that double the cell, at q = (0, 1/2, 0), is 26 cm⁻¹, moving the atoms mostly along a, with 69% of its kinetic energy on Mo (35% on Mo1 and 34% on Mo2) and 22% on O (10% on O3). Under 40 cm⁻¹ the fit can be off by tens of cm⁻¹, and can hide a weak instability.", "A separate calculation of its harmonic spectrum, by frozen waves, found no imaginary mode at its own wavevectors.", "The remaining notes are on the crystal's structure and ground state.", "The crystal lies 60 meV per atom above another structure of this formula, one from the Materials Project in space group Pnma.", "In its magnetic order, a distortion shifts atoms by up to 0.09 Å, which is averaged out in the structure that is given.", "A U works against bonds between atoms of Mo or W, and favours moments in their place: in our tests with r²SCAN, it removed the pairs of MoO₂'s measured structure, and took the real La₂Mo₂O₇ from 9 to 67 meV per atom above the hull. Here such atoms have moments and lie near enough to bond, so those moments, the structure and any gap may be false, and the crystal may seem more stable than it is."]}, "run_times": {"this_property": ["Drawing of randomly displaced supercells: 3 s on 4 vCPUs (AMD EPYC).", "r²SCAN+U single point, 54 runs (spin-polarised): from 18 s (84 atoms, 2 k-points) to 2.7 min (140 atoms, 6 k-points) on 16 vCPUs (AMD EPYC), summing to 53 min.", "PBEsol+U single point (28 atoms, 24 k-points, spin-polarised): 43 s on 4 vCPUs (AMD EPYC).", "PBEsol+U single point (28 atoms, 96 k-points, spin-polarised): 48 s on 16 vCPUs (AMD EPYC).", "PBEsol+U relaxation (28 atoms, 24 k-points, spin-polarised, 7 steps): 31 s on 16 vCPUs (AMD EPYC).", "PBEsol+U single point with band energies, 3 runs (28 atoms, 96 k-points, spin-polarised): from 74 s (bands at 43 k-points) to 2.3 min (bands at 39 k-points) on 16 vCPUs, summing to 4.8 min.", "PBEsol+U DFPT permittivity and Born charges with their ground state (28 atoms, 24 k-points, 288-point k-mesh for the field's response in a reduced basis, spin-polarised): 9.6 min on 32 vCPUs (AMD EPYC).", "phono3py and FourPhonon, phonon Boltzmann transport with three-phonon scattering and randomly sampled four-phonon processes, after a fit of force constants to given forces (28 atoms, 189 three-phonon q-points): 6.4 min on 16 vCPUs (Intel Xeon).", "Together these used 23 vCPU-hours."]}}